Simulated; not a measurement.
{"formula": "Ca2In9Ga", "space_group": "P4/mmm", "property": "surface energy and work function", "of": {"face": "(1 0 1)", "terminations": ["Ga (out of InGa), with half a plane of In at 0.70 Å and CaIn at 1.48 Å beneath it as cut", "half a plane of In, with In (out of InGa) at 0.72 Å and 2 In at 1.42 Å beneath it as cut"]}, "method": {"name": "r²SCAN on a slab", "program": "dft", "known_error": "In our r²SCAN tests, work functions were 0.2 eV too low on average and up to 0.7 (37 faces of 16 crystals), and five elements' mean surface energies within 21% of measurement; compounds' are untested."}, "notes": ["The surface stress is rough: in our test on one face of a metal, it went from 0.8 to 1.9 N/m with the mesh and the thickness.", "The cut isn't flat, but goes round some atoms.", "The slab's two sides differ, so its energy and stress are their means, and any pair of numbers is in the order of the terminations.", "The slab is bare and stoichiometric. A learned potential (PET-OMat) chose its cut and starting positions, from which r²SCAN relaxed it, with its middle held. A reconstruction may have been missed, and no other thickness was tried."], "caution": "Some of these results are doubtful; see the notes after them.", "structure": {"cell": {"a": 4.655, "c": 14.036}, "sites": [["Ca", "2g", 0, 0, 0.3294], ["In", "1c", 0.5, 0.5, 0], ["In", "2e", 0, 0.5, 0.5], ["In", "2h", 0.5, 0.5, 0.3379], ["In", "4i", 0, 0.5, 0.1579], ["Ga", "1a", 0, 0, 0]], "relaxed_in": "r²SCAN", "starting_structure": "a calculated one from the Alexandria database", "slab": {"atoms": 36, "thickness_A": 13.3, "surface_cell": {"a": 4.66, "b": 14.79, "gamma": 90.0}}}, "values": {"mean_surface_energy_J_per_m2": 0.53, "work_function_eV": [3.74, 4.05], "mean_tensile_surface_stress_averaged_over_directions_N_per_m": 0.9, "outer_atoms_move_out_from_slab_middle_A": [{"Ga": -0.44}, {"In": -0.09}]}, "ground_state": {"method": "r²SCAN", "program": "dft", "energy_above_hull_meV_per_atom": 68, "magnetic_order": "none"}, "notes_on_the_results": {"notes": ["The cut breaks 20.3 In–In (3.21 to 3.43 Å), 11.6 Ca–In (3.29 to 3.35 Å) and 8.7 In–Ga (3.21 to 3.29 Å) bonds per nm², for the two new faces together.", "Another cut of this face, which the learned potential puts about as low or lower, wasn't calculated to the end or failed a check."]}, "run_times": {"this_property": ["The learned potential PET-OMat, first guess at the structure, which DFT may not use (12 atoms): 9 s on 4 vCPUs (AMD EPYC).", "The learned potential PET-OMat, screening and relaxations of candidate slabs, 4 runs (at most 112 atoms): from 32 s (1 face) to 3.6 min (13 faces) on 16 vCPUs, summing to 6.0 min.", "r²SCAN relaxation in a fixed cell, 8 runs (cell with vacuum): from 14 s (12 atoms, 64 k-points, 3 steps) to 10 min (72 atoms, 12 k-points, 19 steps) on 16 vCPUs, summing to 18 min.", "r²SCAN single point, 2 runs (12 atoms, 144 k-points, cell with vacuum): 86 to 96 s each on 4 vCPUs (Intel Xeon).", "r²SCAN single point, 11 runs: from 13 s (12 atoms, 672 k-points) to 4.2 min (72 atoms, 24 k-points, cell with vacuum) on 16 vCPUs, summing to 16 min.", "Together these used 11 vCPU-hours.", "These runs were for 8 cuts of its faces together."]}}